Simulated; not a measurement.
{"formula": "Pd8Al17Si4", "space_group": "I4_1/a", "property": "electric field gradients and quadrupole couplings", "method": {"name": "r²SCAN", "program": "our DFT code", "known_error": "In our tests on 74 crystals, 83 quadrupole couplings of various elements lay typically 10% from the measured ones, and within 25% four times in five, though small ones can be far off."}, "notes": ["The gradients are for atoms at rest. Vzz is the tensor's principal value of largest size. A coupling is the size of eQVzz/h, for the isotope's tabulated quadrupole moment Q (Stone, IAEA, INDC(NDS)-0833, 2021). A site's number counts its element's sites in the structure's order."], "caution": "Some of these results are doubtful; see the notes after them.", "values": {"sites": {"Pd1": {"Vzz_1e21_V_per_m2": -1.47, "asymmetry": 0.99, "isotope": "105Pd", "quadrupole_coupling_size_MHz": 23.5, "highest_NQR_line_MHz": 6.22}, "Pd2": {"Vzz_1e21_V_per_m2": 2.03, "asymmetry": 0.12, "isotope": "105Pd", "quadrupole_coupling_size_MHz": 32.4, "highest_NQR_line_MHz": 9.7}, "Al1": {"Vzz_1e21_V_per_m2": -0.09, "asymmetry": 0.0, "Vzz_axis": "along c", "isotope": "27Al", "quadrupole_coupling_size_MHz": 0.308, "highest_NQR_line_MHz": 0.092}, "Al2": {"Vzz_1e21_V_per_m2": 0.96, "asymmetry": 0.82, "Vzz_axis": "at 73° to its shortest bond (to Pd)", "isotope": "27Al", "quadrupole_coupling_size_MHz": 3.4, "highest_NQR_line_MHz": 0.925}, "Al3": {"Vzz_1e21_V_per_m2": -2.0, "asymmetry": 0.18, "Vzz_axis": "at 14° to its shortest bond (to Pd)", "isotope": "27Al", "quadrupole_coupling_size_MHz": 7.09, "highest_NQR_line_MHz": 2.11}, "Al4": {"Vzz_1e21_V_per_m2": 1.58, "asymmetry": 0.98, "isotope": "27Al", "quadrupole_coupling_size_MHz": 5.6, "highest_NQR_line_MHz": 1.49}, "Al5": {"Vzz_1e21_V_per_m2": -0.59, "asymmetry": 0.91, "Vzz_axis": "at 39° to its shortest bond (to Pd)", "isotope": "27Al", "quadrupole_coupling_size_MHz": 2.1, "highest_NQR_line_MHz": 0.565}, "Si": {"Vzz_1e21_V_per_m2": 2.25, "asymmetry": 0.23}}}, "structure": {"origin_choice": 2, "cell": {"a": 12.854, "c": 10.752}, "sites": [["Pd", "16f", 0.0958, 0.1176, 0.9724], ["Pd", "16f", 0.0962, 0.458, 0.6666], ["Al", "4a", 0, 0.25, 0.125], ["Al", "16f", 0.0099, 0.4689, 0.1447], ["Al", "16f", 0.0714, 0.1533, 0.3484], ["Al", "16f", 0.0859, 0.4975, 0.4259], ["Al", "16f", 0.2099, 0.0284, 0.1525], ["Si", "16f", 0.0489, 0.167, 0.7358]], "relaxed_in": "r²SCAN", "starting_structure": "a calculated one from the Materials Project"}, "ground_state": {"method": "r²SCAN", "program": "our DFT code", "energy_above_hull_meV_per_atom": 107, "magnetic_order": "none"}, "notes_on_the_results": {"notes": ["At Al1, a coarser mesh of k-points changes the gradient by 20%.", "By Löwdin's projections, Al2's p orbital along the axis of Vzz holds 0.68 electrons, and the two across it 0.74 each on average; Al3's p orbital along the axis of Vzz holds 0.74 electrons, and the two across it 0.63 each on average; Al4's p orbital along the axis of Vzz holds 0.65 electrons, and the two across it 0.75 each on average. These counts move charge from anions to cations, so they compare only between sites with like neighbours, and to about 0.03 electron. In our tests an imbalance of under 0.2 electron followed the gradient poorly.", "The gradient at Pd1 and Pd2 is what is left of large parts that cancel. In our repeats of gradients over 0.3 × 10²¹ V/m² that passed our other checks, our DFT code's and VASP's sizes differed by over a quarter at 3 of 36 sites of Pd and 12 of 55 of Pt.", "At Pd1, Pd2 and Si, a coarser mesh of k-points may change the gradient by up to a quarter, or by 0.04 × 10²¹ V/m² where it is small.", "Where the asymmetry is near 1, Vzz's sign and axis say little."]}, "run_times": {"this_property": ["Our DFT code, r²SCAN single point with electric field gradients, 2 runs (58 atoms): 30 s (4×4×4 k-mesh) and 33 s (108 k-points) on 16 vCPUs (AMD EPYC).", "Our DFT code, r²SCAN single point (58 atoms, 96 k-points): 63 s on 16 vCPUs (AMD EPYC).", "Together these used 34 vCPU-minutes."]}}